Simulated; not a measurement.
{"formula": "SrCuSF", "space_group": "P4/nmm", "property": "point defect", "of": {"defect": "Sr on Cu's site"}, "method": {"name": "DD-RSH-CAM supercell at one k-point, with the atoms held where r²SCAN left them after a search in PBEsol, and corrected for its size", "program": "VASP 6.6.1, with our DFT code for the band gap and the permittivities, and pydefect 0.10.1 for the correction", "known_error": "This sort of defect wasn't checked systematically, but donors' levels deeper than 0.1 eV were 0.4 eV from measured ones on average, and anion vacancies' 0.2 eV."}, "notes": ["Charges from +1 to −1 were calculated, in a supercell of 64 atoms whose images lie 11.1 Å apart. There, at one mean-value k-point, away from Γ, VASP relaxed eleven defect structures with PBEsol, and then, with r²SCAN, the best at each charge that the defect held. A relaxation stops, often at its first step in the second functional, once it is predicted to gain under 4 meV more in the first or 8 meV in the second, and that gain is counted. One that runs out of steps may have up to 50 meV left. The size correction (after Kumagai and Oba) uses a static permittivity of 10.9 to 13.3 by axis.", "This Sr has its usual valence at a charge of +1, so at −1 the last electrons may be trapped on the host's atoms beside it. Only the nearest neighbours are listed, so longer bonds may be left out.", "The remaining notes are on the crystal's structure and ground state.", "r²SCAN puts Cu's and Ag's filled d levels too high, so such a compound's gap is typically 0.6 to 1.1 eV too narrow, and can close."], "caution": "Some of these results are doubtful; see the notes after them.", "values": {"host_band_gap_eV": 3.93, "stable_charges": null, "transition_levels": [{"charges": "+1/-1", "above_valence_band_eV": null, "below_conduction_band_eV": null}]}, "structure": {"origin_choice": 2, "cell": {"a": 3.935, "c": 8.664}, "sites": [["Sr", "2c", 0.25, 0.25, 0.3308], ["Cu", "2a", 0.75, 0.25, 0], ["S", "2c", 0.25, 0.25, 0.8396], ["F", "2b", 0.75, 0.25, 0.5]], "relaxed_in": "r²SCAN", "starting_structure": "a calculated one from the Materials Project"}, "ground_state": {"method": "r²SCAN", "program": "our DFT code", "energy_above_hull_meV_per_atom": 0, "magnetic_order": "none"}, "notes_on_the_results": {"notes": ["VASP then ran DD-RSH-CAM on two of the defect's structures and on the perfect cell, with the atoms held. Those are the states that were stable in r²SCAN or might become so, and the hybrid hasn't tested any other charge. The valence-band top is the perfect cell's highest level, moved by r²SCAN's step from its k-point to the true top, and the gap of 3.9 eV is DD-RSH-CAM's by our DFT code. DD-RSH-CAM's share of exact exchange falls from 100% at short range to 20% at long range, which is the inverse of the crystal's electronic permittivity, and is half way between at 0.4 Å. In our tests DD-RSH-CAM gives Cu₂O its measured gap, but makes those of CuCl, CuBr and CuI 0.5 to 0.8 eV too wide.", "As the Fermi level rises through the gap, the defect's charge seems to go from +1 to −1. (+1/−1) isn't settled: at a charge of 0, the search for a trapped electron found only one that has at most a quarter of its orbital on any one atom, and whose depth this method can't give. Such a carrier can still be a small polaron that one atom shares with its neighbours. By r²SCAN or r²SCAN+rVV10, with the self-interaction taken out, most that we examined had over two thirds of their orbital on seven atoms. Whatever that state's energy, the charges +1 and −1 cross 3.27 eV above the valence-band top and 0.66 eV below the conduction-band bottom, so the donor level is at least that deep. The charge of −1 may not be stable at all, since the state at a charge of 0 may lie lower.", "Counting from the valence-band top, the study from r²SCAN's energies, in HSE06's gap of 2.9 eV, has (+1/−1) unsettled at 2.37 eV. Not all of that study's levels are settled.", "At a charge of +1, it has 4 S at 2.65 to 2.68 Å and 4 Cu at 3.04 Å, where Cu had 4 S at 2.41 Å and 4 Cu at 2.78 Å. At a charge of −1, it has 4 S at 2.67 to 2.79 Å and 5 Cu at 2.89 to 3.18 Å, where Cu had 4 S at 2.41 Å and 4 Cu at 2.78 Å, and lies 0.4 Å off the site, and one S atom has moved 0.8 Å off its site."]}, "run_times": {"this_property": ["Our DFT code, r²SCAN DFPT permittivity and Born charges with their ground state (8 atoms, 100 k-points, further k-points of its own for the field's response): 38 s on 4 vCPUs (AMD EPYC).", "Our DFT code, RPA@r²SCAN dielectric matrix at one q-point with its ground state (8 atoms, 4 k-points, 1,204 empty bands, 150 eV screening cutoff): 20 s on 16 vCPUs (AMD EPYC).", "Our DFT code, DD-RSH-CAM single point (8 atoms, 64 k-points): 21 s on 16 vCPUs (AMD EPYC).", "Our DFT code, r²SCAN single point (8 atoms, 64 k-points): 7 s on 4 vCPUs (AMD EPYC).", "Our DFT code, HSE06 single point (8 atoms, 64 k-points): 14 s on 16 vCPUs (AMD EPYC).", "Our DFT code, r²SCAN single point with band energies (8 atoms, 128 k-points, bands at 4 k-points): 9 s on 4 vCPUs (AMD EPYC).", "Our DFT code, r²SCAN DFPT Γ-point phonons, permittivity and Born charges with their ground state (8 atoms, 100 k-points, further k-points of its own for the field's response): 30 s on 16 vCPUs (AMD EPYC).", "pydefect, finite-size charge corrections, 18 runs: 2 to 4 s each on 4 vCPUs, summing to 44 s.", "Its runs, timed or not, include those on the perfect crystal, and the semilocal search for the defect's structures."]}}